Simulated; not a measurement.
{"material": "amorphous SiO₂/largely crystalline HfO₂ with an oxide layer of 75% Ta and 25% Be", "family": "dipole layers between amorphous silica and largely crystalline hafnia", "design": {"dopant": "Ta", "codopant": "Be", "share": 25}, "added_cations_1e14_per_cm2": {"Be": 1.81, "Ta": 5.44}, "method": "Learned potentials made this structure. NEP89 quenched the two films, and PET-MAD relaxed them, and then, with every mass set to 25 u, melted the middle of the stack at 5000 K, held it at 3200 K for 4.5 ps, cooled it to 1400 K in 9 ps and then to 100 K, and relaxed it. r²SCAN at 500 eV (PAW, Γ point, dipole correction) then relaxed it for up to 12 steps, towards 0.12 eV/Å. Atoms tagged 0 stayed where the potentials put them, and those tagged 2 moved as one body. The undoped stacks' and crystalline oxides' values were calculated beforehand in the DFT code, with the same PAW files. A threshold shift is the vacuum step of a blank, which is the same stack with a layer of HfO₂, less this stack's.", "check_against_measurements": "This method missed its check: for six elements, differences between mean shifts were 0.32 V off, where 0.25 was allowed and predicting no change gives 0.44. That supports a large change's direction, and not its size. The other quantities are unchecked. No measured shift was compared for Be.", "limits": "There is no silicon channel, gate metal or fixed charge, and the layer was put at the interface by hand. The potentials have no explicit long-range electrostatics. PET-MAD's energies favour large dipoles more than r²SCAN's do, so it probably exaggerates differences between layers. The slab's free faces can set its gap. The melt's height is fixed by an assumed volume for each oxide, which the added thickness mostly repeats.", "note": "This is one small glass. Its step scatters from glass to glass by 0.6 to 1.2 V, depending on the layer, so only the mean of many is a prediction. A state's shares are as the DFT code divides it among the atoms, and another division would give other shares.", "zero_of_the_shifts": "The blank only adds HfO₂ to HfO₂, which should shift nothing, yet its vacuum step lies 0.26 ± 0.05 V from that of the stack with no layer, for an unknown cause. So the zero of these shifts is unsure by about that much, and those from the blank were mostly more negative than the measured ones. This layer's mean shift is negative from the blank and positive from the stack with no layer, so the calculation doesn't show which way it moves a threshold.", "threshold_shift_of_all_cells_V": {"mean": -0.051, "standard_error": 0.069, "cells": 128, "mean_from_the_stack_with_no_layer": 0.214}, "r2SCAN": {"vacuum_step_hafnia_less_silica_eV": -0.634, "slab_gap_eV": 3.598, "highest_filled_state_shares": {"O": 0.95, "Si": 0.01, "Hf": 0.04, "Ta": 0.0, "Be": 0.0}, "lowest_empty_state_shares": {"O": 0.36, "Si": 0.04, "Hf": 0.01, "Ta": 0.59, "Be": 0.01}, "threshold_shift_V": -0.886, "largest_force_left_eV_per_angstrom": 0.069, "dopants": {"Be": {"effective_coordination_number": 2.84, "oxygen_bond_angstrom": 1.543, "share_of_its_oxygens_on_Si": 0.71, "share_of_its_oxygens_on_Hf": 0.0}, "Ta": {"effective_coordination_number": 4.68, "oxygen_bond_angstrom": 1.919, "share_of_its_oxygens_on_Si": 0.3, "share_of_its_oxygens_on_Hf": 0.67}}, "Si_O_Si_bridges": 40, "oxygens_on_one_Si": 16, "O_O_bonds": 0}, "structure_from_the_learned_potentials": {"cell_angstrom": [10.5, 10.5, 29.0], "elements": "O Si O Si O O O Si O O Si Si O O Si Si O Si O Si O O O O O O Si O O Si Si O Si O O O O O O O O O Si O Si Si Si Si O O O O O O O O Si Si O O O O Si Si O O Si O O O O Si O O Hf O Hf O O O O O O O Hf Hf O Hf O O O O O O O O O O O Hf O Hf O O O Hf Hf O Hf O Hf O O O O Hf O O O O O Hf Hf Hf O Hf O Hf O O O O O Hf Hf O Hf Hf Hf O Hf O Hf O O O Ta O Ta O Be O Be O O Ta O O Ta O O O Ta O O O O Ta O", "tags": "1001101011100111000101100011100111001000000110010111100010001011001111101211211111111112221221112222222121112221222121212221111122212112222111221111111111111111111111111", "positions_angstrom": [[5.802, 1.211, 12.117], [8.084, 5.656, 6.479], [2.458, 1.23, 7.675], [9.731, 1.098, 11.888], [4.347, 6.209, 9.8], [4.621, 7.228, 5.384], [3.195, 1.833, 11.925], [8.967, 0.831, 7.063], [6.256, 6.233, 12.028], [7.348, 10.273, 10.48], [4.372, 1.273, 12.924], [7.81, 8.662, 6.68], [7.625, 8.585, 8.313], [8.422, 6.565, 10.579], [1.933, 1.914, 10.94], [6.641, 9.247, 9.437], [8.011, 5.58, 8.107], [2.859, 3.557, 5.646], [8.404, 7.239, 6.152], [8.537, 3.979, 19.227], [5.014, 1.647, 7.121], [0.012, 7.388, 15.38], [8.372, 1.972, 11.272], [6.356, 9.006, 6.048], [0.539, 3.223, 7.843], [4.599, 8.04, 7.847], [6.875, 1.258, 10.942], [9.357, 4.208, 9.897], [8.333, 9.808, 16.571], [5.016, 5.669, 5.798], [3.93, 6.607, 8.273], [6.079, 2.092, 18.092], [1.2, 7.382, 9.077], [0.49, 2.14, 11.7], [9.648, 1.973, 6.114], [4.716, 5.544, 7.376], [1.68, 0.596, 10.028], [10.43, 6.488, 8.831], [6.643, 5.344, 5.714], [5.637, 10.237, 8.637], [2.336, 6.854, 8.031], [2.965, 3.714, 7.257], [6.07, 1.26, 8.268], [8.661, 6.898, 13.228], [5.166, 6.918, 10.992], [10.417, 3.417, 6.325], [4.815, 8.59, 6.318], [9.068, 6.711, 14.828], [9.85, 0.458, 8.357], [9.974, 10.32, 10.899], [9.377, 5.145, 15.081], [8.152, 4.452, 12.217], [1.606, 7.025, 10.639], [3.967, 4.629, 5.051], [7.546, 1.38, 7.621], [0.984, 8.976, 8.923], [2.525, 9.801, 14.071], [3.644, 0.997, 6.533], [3.87, 9.921, 6.103], [9.304, 4.615, 6.094], [4.606, 2.169, 14.214], [1.226, 3.705, 5.342], [9.083, 5.675, 9.346], [7.964, 6.014, 12.05], [8.76, 9.914, 6.275], [3.258, 1.998, 5.286], [0.336, 10.344, 9.505], [4.004, 6.94, 12.196], [6.185, 2.058, 9.687], [0.585, 5.66, 17.591], [9.356, 0.774, 13.378], [2.073, 2.758, 8.209], [6.577, 9.846, 19.128], [3.239, 9.238, 22.127], [5.189, 1.86, 16.102], [8.559, 7.876, 20.268], [1.487, 8.124, 22.413], [4.674, 5.446, 14.408], [8.745, 0.359, 19.331], [7.396, 9.787, 14.177], [4.142, 10.415, 19.15], [6.937, 7.594, 18.267], [5.183, 2.56, 20.325], [1.557, 7.806, 20.355], [0.774, 5.202, 15.609], [1.476, 1.365, 16.214], [3.488, 5.243, 18.123], [10.238, 0.211, 23.516], [8.486, 4.308, 23.942], [4.985, 4.308, 23.949], [5.023, 3.908, 16.689], [8.489, 1.502, 23.891], [1.49, 9.562, 23.939], [4.949, 7.778, 20.096], [5.081, 5.28, 19.98], [2.876, 7.967, 18.1], [10.237, 9.238, 22.126], [8.486, 9.56, 23.942], [4.987, 6.751, 23.892], [3.239, 5.458, 23.518], [10.234, 1.461, 21.931], [3.239, 0.207, 23.518], [1.484, 6.752, 23.884], [8.83, 5.396, 19.971], [1.483, 1.504, 23.888], [10.387, 1.424, 19.768], [10.476, 6.732, 19.725], [1.589, 3.516, 16.292], [6.738, 0.209, 23.518], [3.24, 3.988, 22.127], [8.486, 2.873, 22.416], [8.27, 2.708, 20.256], [6.733, 3.989, 22.128], [3.239, 1.461, 21.936], [4.988, 9.559, 23.945], [1.49, 3.9, 18.446], [6.732, 6.712, 21.936], [3.439, 1.166, 16.529], [6.735, 9.24, 22.126], [1.262, 0.103, 20.193], [10.237, 6.71, 21.931], [8.486, 8.124, 22.415], [6.736, 5.457, 23.52], [8.428, 9.037, 18.434], [1.014, 9.92, 16.89], [4.991, 8.883, 18.238], [10.263, 8.062, 18.186], [2.852, 1.174, 19.812], [1.49, 4.31, 23.941], [3.238, 6.712, 21.934], [4.991, 1.502, 23.894], [2.632, 8.776, 15.317], [8.489, 6.749, 23.886], [3.174, 6.611, 19.773], [6.87, 6.411, 19.829], [10.238, 3.986, 22.126], [4.987, 8.121, 22.417], [1.489, 2.872, 22.414], [10.238, 5.458, 23.515], [1.526, 5.346, 19.918], [6.735, 1.192, 19.752], [2.458, 6.348, 15.872], [4.986, 2.871, 22.418], [6.736, 1.463, 21.934], [7.142, 1.764, 15.434], [1.777, 8.792, 12.94], [6.535, 8.656, 15.314], [2.288, 3.026, 9.791], [2.095, 7.054, 12.427], [7.829, 7.276, 15.673], [5.169, 6.523, 13.455], [5.544, 9.863, 16.478], [8.71, 3.614, 11.11], [5.09, 7.224, 16.668], [1.633, 0.581, 14.349], [5.013, 3.792, 18.733], [1.248, 1.704, 18.247], [1.384, 2.81, 20.373], [1.422, 8.175, 16.77], [3.926, 10.25, 13.356], [1.38, 5.762, 13.465], [3.339, 2.896, 18.71], [8.55, 0.66, 15.174], [9.953, 1.583, 15.943], [5.518, 7.876, 14.033], [5.832, 8.229, 10.396], [9.87, 3.395, 18.539], [4.205, 5.71, 16.174], [7.072, 4.485, 18.662]]}, "structure_after_r2SCAN": {"cell_angstrom": [10.5, 10.5, 29.0], "elements": "O Si O Si O O O Si O O Si Si O O Si Si O Si O Si O O O O O O Si O O Si Si O Si O O O O O O O O O Si O Si Si Si Si O O O O O O O O Si Si O O O O Si Si O O Si O O O O Si O O Hf O Hf O O O O O O O Hf Hf O Hf O O O O O O O O O O O Hf O Hf O O O Hf Hf O Hf O Hf O O O O Hf O O O O O Hf Hf Hf O Hf O Hf O O O O O Hf Hf O Hf Hf Hf O Hf O Hf O O O Ta O Ta O Be O Be O O Ta O O Ta O O O Ta O O O O Ta O", "tags": "1001101011100111000101100011100111001000000110010111100010001011001111101211211111111112221221112222222121112221222121212221111122212112222111221111111111111111111111111", "positions_angstrom": [[5.819, 1.257, 12.089], [8.084, 5.656, 6.479], [2.458, 1.23, 7.675], [9.749, 1.135, 11.856], [4.361, 6.212, 9.796], [4.621, 7.228, 5.384], [3.218, 1.89, 11.879], [8.967, 0.831, 7.063], [6.263, 6.256, 12.001], [7.366, 10.302, 10.461], [4.396, 1.363, 12.895], [7.81, 8.662, 6.68], [7.625, 8.585, 8.313], [8.422, 6.583, 10.552], [1.945, 1.943, 10.92], [6.654, 9.262, 9.437], [8.011, 5.58, 8.107], [2.859, 3.557, 5.646], [8.404, 7.239, 6.152], [8.539, 4.276, 19.129], [5.014, 1.647, 7.121], [0.006, 7.578, 15.264], [8.386, 2.006, 11.244], [6.356, 9.006, 6.048], [0.539, 3.223, 7.843], [4.599, 8.04, 7.847], [6.892, 1.288, 10.924], [9.364, 4.214, 9.888], [8.299, 10.016, 16.503], [5.016, 5.669, 5.798], [3.93, 6.607, 8.273], [6.082, 2.322, 18.024], [1.2, 7.385, 9.073], [0.496, 2.186, 11.654], [9.648, 1.973, 6.114], [4.716, 5.544, 7.376], [1.689, 0.619, 10.012], [10.43, 6.488, 8.831], [6.643, 5.344, 5.714], [5.637, 10.237, 8.637], [2.336, 6.854, 8.031], [2.965, 3.714, 7.257], [6.07, 1.26, 8.268], [8.644, 6.996, 13.167], [5.172, 6.943, 10.98], [10.417, 3.417, 6.325], [4.815, 8.59, 6.318], [9.063, 6.882, 14.77], [9.85, 0.458, 8.357], [9.989, 10.342, 10.892], [9.368, 5.325, 15.06], [8.18, 4.496, 12.213], [1.638, 7.076, 10.623], [3.967, 4.629, 5.051], [7.546, 1.38, 7.621], [0.984, 8.976, 8.923], [2.513, 9.937, 14.014], [3.644, 0.997, 6.533], [3.87, 9.921, 6.103], [9.304, 4.615, 6.094], [4.635, 2.31, 14.141], [1.226, 3.705, 5.342], [9.085, 5.68, 9.342], [7.966, 6.054, 12.032], [8.76, 9.914, 6.275], [3.258, 1.998, 5.286], [0.348, 10.353, 9.499], [4.023, 7.05, 12.174], [6.193, 2.08, 9.668], [0.662, 5.958, 17.455], [9.404, 0.84, 13.35], [2.073, 2.758, 8.209], [6.532, 10.139, 19.048], [3.245, 9.537, 22.046], [5.206, 2.041, 16.045], [8.544, 8.168, 20.192], [1.492, 8.422, 22.331], [4.737, 5.577, 14.36], [8.736, 0.631, 19.245], [7.354, 10.003, 14.102], [4.029, 10.619, 19.016], [6.925, 7.863, 18.191], [5.197, 2.822, 20.242], [1.561, 8.082, 20.269], [0.786, 5.371, 15.509], [1.472, 1.529, 16.155], [3.508, 5.474, 18.042], [10.243, 0.509, 23.434], [8.492, 4.607, 23.86], [4.991, 4.606, 23.867], [5.005, 4.098, 16.622], [8.494, 1.801, 23.809], [1.495, 9.861, 23.858], [4.954, 8.038, 20.003], [5.075, 5.532, 19.908], [2.861, 8.141, 18.007], [10.242, 9.537, 22.045], [8.491, 9.859, 23.86], [4.992, 7.05, 23.81], [3.244, 5.757, 23.436], [10.24, 1.76, 21.849], [3.245, 0.506, 23.437], [1.49, 7.051, 23.803], [8.819, 5.682, 19.895], [1.489, 1.802, 23.806], [10.374, 1.709, 19.701], [10.478, 7.008, 19.674], [1.571, 3.7, 16.222], [6.743, 0.507, 23.436], [3.245, 4.287, 22.045], [8.491, 3.171, 22.334], [8.297, 3.002, 20.165], [6.739, 4.288, 22.046], [3.244, 1.76, 21.854], [4.993, 9.858, 23.863], [1.504, 4.151, 18.353], [6.737, 7.011, 21.854], [3.431, 1.406, 16.45], [6.74, 9.538, 22.044], [1.226, 0.379, 20.146], [10.242, 7.009, 21.85], [8.491, 8.422, 22.334], [6.741, 5.756, 23.438], [8.405, 9.296, 18.394], [1.004, 10.09, 16.819], [4.966, 9.139, 18.148], [10.223, 8.285, 18.106], [2.826, 1.418, 19.744], [1.495, 4.609, 23.86], [3.244, 7.01, 21.852], [4.996, 1.801, 23.812], [2.613, 8.925, 15.261], [8.494, 7.048, 23.804], [3.173, 6.863, 19.7], [6.842, 6.682, 19.753], [10.244, 4.285, 22.045], [4.993, 8.42, 22.335], [1.494, 3.171, 22.332], [10.244, 5.757, 23.433], [1.52, 5.622, 19.812], [6.772, 1.469, 19.684], [2.483, 6.518, 15.734], [4.992, 3.17, 22.337], [6.741, 1.762, 21.852], [7.156, 1.997, 15.345], [1.792, 8.929, 12.863], [6.534, 8.855, 15.244], [2.296, 3.055, 9.774], [2.118, 7.174, 12.405], [7.841, 7.487, 15.605], [5.222, 6.653, 13.422], [5.528, 10.109, 16.38], [8.726, 3.642, 11.114], [5.09, 7.45, 16.572], [1.643, 0.737, 14.278], [5.001, 4.03, 18.662], [1.232, 1.933, 18.175], [1.376, 3.089, 20.283], [1.388, 8.327, 16.708], [3.946, 10.355, 13.346], [1.364, 5.873, 13.394], [3.328, 3.132, 18.644], [8.542, 0.862, 15.125], [9.948, 1.787, 15.867], [5.586, 8.017, 13.944], [5.838, 8.248, 10.377], [9.875, 3.712, 18.43], [4.219, 5.913, 16.101], [7.061, 4.754, 18.58]]}, "run_times": ["melt and quench of 2 cells with the learned potential PET-MAD, 64 runs (169 atoms): 2,091 to 5,476 s each on 4 vCPUs (AMD EPYC, Intel Xeon).", "r²SCAN relaxation, 128 runs (169 atoms): 141 to 1,250 s each on 16 vCPUs (AMD EPYC, Intel Xeon).", "HSE06 single point, 4 runs (169 atoms): 439 to 1,078 s each on 16 vCPUs (AMD EPYC, Intel Xeon)."]}